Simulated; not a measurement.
{"formula": "Pu2SnCl8", "space_group": "C2/m", "property": "refractive index and optical absorption", "method": {"name": "r²SCAN+rVV10 by independent particles, moved to HSE06's gap, without excitons, local fields, phonons or spin–orbit coupling", "program": "dft", "known_error": "We have no test on magnets, and in our tests on 54 other crystals with direct gaps over 1.2 eV, it missed the refractive index measured below the gap by 3% on average."}, "notes": ["Spin–orbit coupling, which is left out, splits a partly filled f shell, and may change the gap and this spectrum markedly.", "The onsets share the error of HSE06's gap. We have no test on such magnets, and in our tests on four magnetic dioxides of actinides HSE06 missed the measured gap by 0.3 eV on average.", "The remaining notes are on the crystal's structure and ground state.", "A partly filled 5f shell has several states in r²SCAN, and a calculation can end in one that is up to 0.1 eV per atom above the lowest, with another gap and another ranking of the magnetic orders.", "r²SCAN puts the filled 5f levels of plutonium too high and the empty ones too low, so the real gap may be much wider than r²SCAN's, as it was by 1.5 to 2 eV in our tests of three dioxides.", "r²SCAN+rVV10 can choose the wrong magnetic order, or give one to a crystal that really has none."], "caution": "The crystal's structure or ground state is in some doubt; see the notes after the results.", "structure": {"cell": {"a": 20.141, "b": 4.042, "c": 7.148, "beta": 88.33}, "sites": [["Pu", "4i", 0.3391, 0, 0.6652], ["Sn", "2a", 0, 0, 0], ["Cl", "4i", 0.1101, 0, 0.5557], ["Cl", "4i", 0.1421, 0, 0.0523], ["Cl", "4i", 0.2643, 0, 0.3157], ["Cl", "4i", 0.4786, 0, 0.737]], "relaxed_in": "r²SCAN+rVV10", "starting_structure": "a calculated one from the Alexandria database"}, "values": {"refractive_index_at_long_wavelengths": 1.92, "electronic_permittivity": 3.7, "refractive_index_at_589_nm": 1.96, "refractive_index_at_589_nm_by_polarisation": {"at 42° from c": 1.87, "along b": 2.0, "at 40° from a": 2.02}, "birefringence_at_long_wavelengths": 0.128, "birefringence_at_589_nm": 0.144, "abbe_number": 31, "onset_of_direct_absorption_at_1_per_μm_eV": 3.26, "onset_above_band_gap_eV": 0.04, "onset_of_direct_absorption_at_10_per_μm_eV": 4.17, "direct_absorption_at_589_nm_per_μm": 0, "efficiency_of_an_ideal_solar_cell_0.5_μm_thick_by_direct_absorption_percent": 0.7}, "ground_state": {"method": "r²SCAN+rVV10", "program": "dft", "energy_above_hull_meV_per_atom": 62, "magnetic_order": "antiferromagnetic"}, "notes_on_the_results": {"notes": ["Every transition is moved up by 2.39 eV, which makes the least direct gap 3.24 eV, as in HSE06. That is also its band gap, to within 0.02 eV.", "The transition across r²SCAN+rVV10's least direct gap is forbidden or nearly so: its Kane energy 2|p|²/m is under 0.01 eV. No transition at that point up to 3.0 eV higher has a mean Kane energy of 1 eV.", "The polarisations' onsets lie close together: their spread, from where one reaches 1 per μm to where all do, is 0.04 eV.", "Up to 10 eV, the mean ε₂, smoothed by 0.1 eV, has 5 peaks, of which the lowest in energy and the most prominent are 0.79 at 4.2 eV, 2.3 at 6.2 eV, 3.8 at 7.3 eV and 4.7 at 8.3 eV.", "The shift exceeds the gap that it corrects, so the strength of the absorption near the edge is uncertain. Where that absorption is strong, the index is uncertain too, even at long wavelengths. In a magnet one shift for all transitions is crude, and those within an ion's own shell, which colour many such crystals, are missing. Local fields would lower the index and the absorption most for light polarised perpendicular to its layers. In our tests on four layered semiconductors, that index less the one within the layers was 0.2 to 0.6 too high, so a large birefringence may be half the real one, and a small one many times too small or of the wrong sign. With Pu, spin–orbit coupling could lower the edge by anything from almost nothing to about 1.2 eV, and no value from this spectrum is corrected for that. If p, d or f levels of Pu form a band edge, spin–orbit coupling mixes them, which can brighten a weak or forbidden transition, though not one that parity forbids. r²SCAN+rVV10 misplaces the f levels of Pu, so the transitions from or to them are unreliable.", "The remaining notes are on the crystal's structure and ground state.", "The ground state's moments on plutonium are the spins alone, without the orbital moments that spin–orbit coupling brings. The real moments on plutonium, and their order, may be quite different, or they may vanish."]}, "run_times": {"this_property": ["HSE06 single point with band energies, 2 runs (22 atoms, 18 k-points, bands at 10 k-points, spin-polarised): 18 to 84 min each on 32 vCPUs.", "PBEsol+U single point, 2 runs (22 atoms, 8 k-points, spin-polarised): 32 s to 5.6 min each on 4 vCPUs (Intel Xeon).", "PBEsol+U search for the lowest filling of the orbitals (22 atoms, 8 k-points, spin-polarised, light settings): 21 min on 4 vCPUs (Intel Xeon).", "r²SCAN+rVV10 single point with independent-particle optics, with its SCF unconverged (22 atoms, 72 k-points, 153 empty bands, spin-polarised): 5.7 min on 16 vCPUs (Intel Xeon).", "r²SCAN+rVV10 single point with independent-particle optics (22 atoms, 72 k-points, 153 empty bands, k·p interpolation between the k-points, spin-polarised): 32 min on 32 vCPUs (Intel Xeon).", "r²SCAN+rVV10 single point with independent-particle optics (22 atoms, 72 k-points, 1 k-point for the optics, 82 empty bands, spin-polarised): 5.9 min on 16 vCPUs (Intel Xeon).", "Together these used 76 vCPU-hours."]}}